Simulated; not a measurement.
{"formula": "BaAuIn2Sn", "space_group": "I4mm", "property": "plasma frequency and Fermi velocity", "method": {"name": "r²SCAN", "program": "The DFT code and BoltzTraP2 26.3.1", "known_error": "In our tests on 28 metals, its plasma frequencies missed the measured ones by 13% in the median and were mostly too high, most of all in the magnets Fe and FeSn, at 1.7 and 2.6 times the measured."}, "notes": ["BoltzTraP2 interpolated the bands from 918 irreducible k-points. The sums over the Fermi surface are at 300 K, without spin–orbit coupling. The plasma frequency is Drude's, unscreened. All electrons are taken to have one mean free path λ, which isn't calculated. Correlations that make electrons heavier are left out."], "structure": {"cell": {"a": 4.826, "c": 12.072}, "sites": [["Ba", "2a", 0, 0, 0], ["Au", "2a", 0, 0, 0.3765], ["In", "4b", 0, 0.5, 0.2582], ["Sn", "2a", 0, 0, 0.6039]], "relaxed_in": "r²SCAN", "starting_structure": "a calculated one from the Open Quantum Materials Database"}, "values": {"plasma_frequency_eV": 4.46, "rms_fermi_velocity_1e5_m_per_s": 8.09, "resistivity_times_mean_free_path_1e-16_ohm_m2": 21.4, "lowest_plasma_frequency_eV": 3.3, "highest_plasma_frequency_eV": 4.94, "resistivity_times_mean_free_path_along_best_axis_1e-16_ohm_m2": 17.6, "resistivity_times_mean_free_path_along_worst_axis_1e-16_ohm_m2": 37.5}, "ground_state": {"method": "r²SCAN", "program": "dft", "energy_above_hull_meV_per_atom": 0, "magnetic_order": "none"}, "notes_on_the_results": {"notes": ["The plasma frequency is 4.94 eV in the ab plane and 3.30 along c, with a root mean square of 4.46. On their own k-mesh, these sums have 0.33 states per eV and atom at the Fermi level.", "The resistivity times λ is 17.6 × 10⁻¹⁶ Ω m² in the ab plane and 37.5 along c, with a harmonic mean of 21.4."]}, "run_times": {"this_property": ["r²SCAN single point with band energies, 2 runs (5 atoms, 400 k-points): 20 s (bands at 60 k-points) and 32 s (bands at 153 k-points) on 4 vCPUs (AMD EPYC).", "r²SCAN single point with band energies, 5 runs (5 atoms, 400 k-points): from 11 s (bands at 338 k-points) to 26 s (bands at 918 k-points) on 16 vCPUs (AMD EPYC), summing to 94 s.", "BoltzTraP2, band interpolation and Boltzmann transport, 4 runs (5 atoms, 4 bands): from 11 s (153 irreducible k-points) to 13 s (918 irreducible k-points) on 4 vCPUs (AMD EPYC), summing to 47 s.", "Together these used 32 vCPU-minutes."]}}